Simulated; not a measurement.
{"formula": "CsTlV2O6", "space_group": "C2/c", "property": "refractive index and optical absorption", "method": {"name": "r²SCAN by independent particles, moved to HSE06's gap, without excitons, local fields, phonons or spin–orbit coupling", "program": "dft", "known_error": "In our tests on 54 crystals with direct gaps over 1.2 eV, it missed the refractive index measured below the gap by 3% on average, while Abbe numbers were about a quarter too high, and absorption near the edge was often only half the measured."}, "notes": ["If p, d or f levels of Tl form a band edge, spin–orbit coupling mixes them, which can brighten a weak or forbidden transition, though not one that parity forbids.", "The onsets share the error of HSE06's gap. In our tests on 25 oxides of early transition metals to which it gave 2 to 4 eV, HSE06 missed the measured gap, mostly an edge of absorption, by 0.4 eV on average, and was usually too wide.", "Coordinates of k are in the reciprocal axes of the conventional cell.", "The remaining notes are on the crystal's structure and ground state.", "In a chromate or an alkali metal's vanadate, the gap in r²SCAN can be too wide, as four were by 15 to 23% in our tests."], "values": {"refractive_index_at_long_wavelengths": 1.95, "electronic_permittivity": 3.82, "refractive_index_at_589_nm": 2.02, "refractive_index_at_589_nm_by_polarisation": {"at 9° from c": 1.91, "along b": 2.06, "nearly perpendicular to the bc plane": 2.08}, "birefringence_at_long_wavelengths": 0.152, "birefringence_at_589_nm": 0.166, "abbe_number": 21, "onset_of_direct_absorption_at_1_per_μm_eV": 4.12, "onset_above_band_gap_eV": 0.19, "onset_of_direct_absorption_at_10_per_μm_eV": 4.16, "direct_absorption_at_589_nm_per_μm": 0, "efficiency_of_an_ideal_solar_cell_0.5_μm_thick_by_direct_absorption_percent": 0.0}, "structure": {"cell": {"a": 11.178, "b": 11.945, "c": 5.754, "beta": 94.73}, "sites": [["Cs", "4e", 0, 0.1883, 0.25], ["Tl", "4e", 0, 0.6023, 0.25], ["V", "8f", 0.217, 0.0769, 0.7759], ["O", "8f", 0.1351, 0.4133, 0.2006], ["O", "8f", 0.1557, 0.2009, 0.7524], ["O", "8f", 0.1659, 0.0055, 0.0249]], "relaxed_in": "r²SCAN", "starting_structure": "a calculated one from the Alexandria database"}, "ground_state": {"method": "r²SCAN", "program": "dft", "energy_above_hull_meV_per_atom": 6, "magnetic_order": "none"}, "notes_on_the_results": {"notes": ["Every transition is moved up by 0.96 eV, which makes the least direct gap 4.12 eV, as in HSE06. The band gap in HSE06 is 3.92 eV, and without phonons nothing is absorbed between the two.", "The transition across r²SCAN's least direct gap, at a point near k = (0.48, 0, 0.01), is weak: its Kane energy 2|p|²/m is 0.28 eV, as a mean over polarisations. The first transition at that point whose mean Kane energy is 1 eV or more lies 1.65 eV higher. But absorption is strong just above that gap, so the transition across the least direct gap doesn't describe the edge.", "The polarisations' onsets lie close together: their spread, from where one reaches 1 per μm to where all do, is 0.07 eV.", "Up to 11 eV, the mean ε₂, smoothed, has peaks of 1.2 at 4.4 eV, 4.0 at 5.0 eV, 4.9 at 5.8 eV and 4.6 at 8.6 eV."]}, "run_times": {"this_property": ["HSE06 single point with band energies (20 atoms, 16 k-points, bands at 2 k-points): 1.8 min on 16 vCPUs (AMD EPYC).", "r²SCAN single point with independent-particle optics, 2 runs (20 atoms, 48 k-points): 51 s (1 k-point for the optics, 56 empty bands) and 16 min (95 empty bands) on 4 vCPUs.", "Together these used 96 vCPU-minutes."]}}